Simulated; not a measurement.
{"formula": "La4MgMo2O12", "space_group": "P-1", "property": "infrared spectrum", "method": {"name": "r²SCAN+U (U = 2.7 eV on Mo), from the harmonic vibrations at Γ and the Born charges, with those charges from Berry phases, and with the electronic permittivity in HSE06", "program": "dft", "known_error": "In our tests of r²SCAN on 200 measured infrared and Raman lines of 41 crystals, half of the frequencies were within 1.6% and nine in ten within 7%, soft ones worst, but no intensity was compared with a measurement; none of those tests was on a magnet."}, "notes": ["In our tests HSE06's electronic permittivity was 5% below the measured one in MnO, and 7 to 25% below PBEsol+U's in four oxides.", "By symmetry, the optical modes are 24Ag, seen in Raman spectra alone; and 30Au, seen in infrared spectra alone.", "Only a few kinds of bond are examined in naming a mode's motion, so it may also stretch others.", "The lines are at their harmonic, transverse frequencies. Stability away from Γ wasn't calculated. Intensities are areas, averaged over directions and for a mole of the formula as it's written. A relative one has the largest as 100, and is null where symmetry forbids the line. Only the main shares of the kinetic energy are given.", "The remaining notes are on the crystal's structure and ground state.", "The gap in r²SCAN+U may be too narrow, but a U on Mo or W can also open a gap in a crystal that is really a metal.", "r²SCAN+U can choose the wrong magnetic order, or give one to a crystal that really has none.", "A U can give moments to a compound with one d electron that really has none, as it does the metal SrVO₃, and VO₂, whose ions really pair."], "caution": "Some of these results are doubtful; see the notes after them.", "structure": {"cell": {"a": 5.608, "b": 5.841, "c": 7.922, "alpha": 91.18, "beta": 91.96, "gamma": 90.88}, "sites": [["La", "2i", 0.0351, 0.5611, 0.2553], ["La", "2i", 0.4932, 0.0668, 0.263], ["Mg", "1a", 0, 0, 0], ["Mo", "1b", 0, 0, 0.5], ["Mo", "1e", 0.5, 0.5, 0], ["O", "2i", 0.0932, 0.0316, 0.7499], ["O", "2i", 0.1627, 0.277, 0.455], ["O", "2i", 0.215, 0.297, 0.0561], ["O", "2i", 0.294, 0.8288, 0.4511], ["O", "2i", 0.3021, 0.7843, 0.0582], ["O", "2i", 0.3904, 0.5226, 0.7755]], "relaxed_in": "r²SCAN+U (U = 2.7 eV on Mo)", "starting_structure": "a calculated one from the Materials Project"}, "values": {"infrared_active_lines": 30, "strongest_line_cm-1": 578, "its_intensity_km_per_mol": 1869, "total_intensity_km_per_mol": 20215, "highest_polar_longitudinal_frequency_cm-1": 737, "lines": [{"frequency_cm-1": 70, "symmetry": "Au", "relative_intensity": 1, "raman_active": false, "kinetic_energy": "La 73%, Mo 17%"}, {"frequency_cm-1": 84, "symmetry": "Au", "relative_intensity": 0, "raman_active": false, "kinetic_energy": "La 78%, Mo 18%"}, {"frequency_cm-1": 93, "symmetry": "Ag", "relative_intensity": null, "raman_active": true, "kinetic_energy": "La 93%"}, {"frequency_cm-1": 94, "symmetry": "Ag", "relative_intensity": null, "raman_active": true, "kinetic_energy": "La 96%"}, {"frequency_cm-1": 97, "symmetry": "Au", "relative_intensity": 1, "raman_active": false, "kinetic_energy": "La 68%, Mo 28%"}, {"frequency_cm-1": 123, "symmetry": "Ag", "relative_intensity": null, "raman_active": true, "kinetic_energy": "La 76%, O 24%"}, {"frequency_cm-1": 133, "symmetry": "Au", "relative_intensity": 64, "raman_active": false, "kinetic_energy": "O 43%, La 32%, Mo 23%"}, {"frequency_cm-1": 133, "symmetry": "Ag", "relative_intensity": null, "raman_active": true, "kinetic_energy": "La 96%"}, {"frequency_cm-1": 146, "symmetry": "Ag", "relative_intensity": null, "raman_active": true, "kinetic_energy": "La 94%"}, {"frequency_cm-1": 156, "symmetry": "Au", "relative_intensity": 6, "raman_active": false, "kinetic_energy": "O 41%, Mo 34%, La 20%"}, {"frequency_cm-1": 157, "symmetry": "Au", "relative_intensity": 87, "raman_active": false, "kinetic_energy": "O 47%, La 32%, Mo 21%"}, {"frequency_cm-1": 165, "symmetry": "Ag", "relative_intensity": null, "raman_active": true, "kinetic_energy": "La 81%, O 19%"}, {"frequency_cm-1": 167, "symmetry": "Au", "relative_intensity": 39, "raman_active": false, "kinetic_energy": "Mo 42%, O 31%, La 20%"}, {"frequency_cm-1": 171, "symmetry": "Au", "relative_intensity": 20, "raman_active": false, "kinetic_energy": "O 37%, La 31%, Mo 27%"}, {"frequency_cm-1": 193, "symmetry": "Au", "relative_intensity": 29, "raman_active": false, "kinetic_energy": "Mo 38%, O 31%, La 26%"}, {"frequency_cm-1": 198, "symmetry": "Au", "relative_intensity": 40, "raman_active": false, "kinetic_energy": "O 42%, Mo 32%, Mg 18%"}, {"frequency_cm-1": 198, "symmetry": "Ag", "relative_intensity": null, "raman_active": true, "kinetic_energy": "O 94%"}, {"frequency_cm-1": 205, "symmetry": "Ag", "relative_intensity": null, "raman_active": true, "kinetic_energy": "O 87%"}, {"frequency_cm-1": 229, "symmetry": "Ag", "relative_intensity": null, "raman_active": true, "kinetic_energy": "O 80%, La 20%"}, {"frequency_cm-1": 248, "symmetry": "Ag", "relative_intensity": null, "raman_active": true, "kinetic_energy": "O 99%"}, {"frequency_cm-1": 251, "symmetry": "Au", "relative_intensity": 17, "raman_active": false, "kinetic_energy": "O 75%"}, {"frequency_cm-1": 265, "symmetry": "Au", "relative_intensity": 83, "raman_active": false, "kinetic_energy": "O 72%, Mg 20%"}, {"frequency_cm-1": 269, "symmetry": "Ag", "relative_intensity": null, "raman_active": true, "kinetic_energy": "O 92%"}, {"frequency_cm-1": 281, "symmetry": "Au", "relative_intensity": 8, "raman_active": false, "kinetic_energy": "O 43%, Mg 42%"}, {"frequency_cm-1": 286, "symmetry": "Au", "relative_intensity": 21, "raman_active": false, "kinetic_energy": "O 60%, Mg 18%, Mo 18%"}, {"frequency_cm-1": 290, "symmetry": "Ag", "relative_intensity": null, "raman_active": true, "kinetic_energy": "O 93%"}, {"frequency_cm-1": 304, "symmetry": "Au", "relative_intensity": 32, "raman_active": false, "kinetic_energy": "O 76%"}, {"frequency_cm-1": 309, "symmetry": "Au", "relative_intensity": 25, "raman_active": false, "kinetic_energy": "O 56%, Mg 31%"}, {"frequency_cm-1": 320, "symmetry": "Au", "relative_intensity": 17, "raman_active": false, "kinetic_energy": "O 67%, Mo 18%"}, {"frequency_cm-1": 338, "symmetry": "Ag", "relative_intensity": null, "raman_active": true, "kinetic_energy": "O 98%"}, {"frequency_cm-1": 338, "symmetry": "Au", "relative_intensity": 60, "raman_active": false, "kinetic_energy": "O 46%, Mg 37%"}, {"frequency_cm-1": 341, "symmetry": "Au", "relative_intensity": 71, "raman_active": false, "kinetic_energy": "O 60%, Mo 25%"}, {"frequency_cm-1": 345, "symmetry": "Au", "relative_intensity": 55, "raman_active": false, "kinetic_energy": "O 71%, Mo 20%"}, {"frequency_cm-1": 350, "symmetry": "Au", "relative_intensity": 65, "raman_active": false, "kinetic_energy": "O 57%, Mg 24%, Mo 18%"}, {"frequency_cm-1": 372, "symmetry": "Ag", "relative_intensity": null, "raman_active": true, "kinetic_energy": "O 97%"}, {"frequency_cm-1": 386, "symmetry": "Au", "relative_intensity": 43, "raman_active": false, "kinetic_energy": "O 72%"}, {"frequency_cm-1": 393, "symmetry": "Ag", "relative_intensity": null, "raman_active": true, "kinetic_energy": "O 100%"}, {"frequency_cm-1": 411, "symmetry": "Ag", "relative_intensity": null, "raman_active": true, "kinetic_energy": "O 100%"}, {"frequency_cm-1": 416, "symmetry": "Ag", "relative_intensity": null, "raman_active": true, "kinetic_energy": "O 100%"}, {"frequency_cm-1": 437, "symmetry": "Au", "relative_intensity": 16, "raman_active": false, "kinetic_energy": "O 86%"}, {"frequency_cm-1": 450, "symmetry": "Ag", "relative_intensity": null, "raman_active": true, "kinetic_energy": "O 100%"}, {"frequency_cm-1": 451, "symmetry": "Au", "relative_intensity": 7, "raman_active": false, "kinetic_energy": "O 88%"}, {"frequency_cm-1": 481, "symmetry": "Au", "relative_intensity": 24, "raman_active": false, "kinetic_energy": "O 91%", "motion": "stretches Mo–O"}, {"frequency_cm-1": 485, "symmetry": "Ag", "relative_intensity": null, "raman_active": true, "kinetic_energy": "O 100%", "motion": "stretches Mo–O"}, {"frequency_cm-1": 514, "symmetry": "Au", "relative_intensity": 21, "raman_active": false, "kinetic_energy": "O 92%", "motion": "stretches Mo–O"}, {"frequency_cm-1": 523, "symmetry": "Ag", "relative_intensity": null, "raman_active": true, "kinetic_energy": "O 100%", "motion": "stretches Mo–O"}, {"frequency_cm-1": 525, "symmetry": "Au", "relative_intensity": 43, "raman_active": false, "kinetic_energy": "O 88%", "motion": "stretches Mo–O"}, {"frequency_cm-1": 535, "symmetry": "Au", "relative_intensity": 40, "raman_active": false, "kinetic_energy": "O 86%", "motion": "stretches Mo–O"}, {"frequency_cm-1": 561, "symmetry": "Ag", "relative_intensity": null, "raman_active": true, "kinetic_energy": "O 100%", "motion": "stretches Mo–O"}, {"frequency_cm-1": 578, "symmetry": "Au", "relative_intensity": 100, "raman_active": false, "kinetic_energy": "O 85%", "motion": "stretches Mo–O"}, {"frequency_cm-1": 609, "symmetry": "Ag", "relative_intensity": null, "raman_active": true, "kinetic_energy": "O 99%", "motion": "stretches Mo–O"}, {"frequency_cm-1": 651, "symmetry": "Au", "relative_intensity": 46, "raman_active": false, "kinetic_energy": "O 78%, Mo 21%", "motion": "stretches Mo–O"}, {"frequency_cm-1": 731, "symmetry": "Ag", "relative_intensity": null, "raman_active": true, "kinetic_energy": "O 100%", "motion": "stretches Mo–O"}, {"frequency_cm-1": 740, "symmetry": "Ag", "relative_intensity": null, "raman_active": true, "kinetic_energy": "O 100%", "motion": "stretches Mo–O"}]}, "ground_state": {"method": "r²SCAN+U", "program": "dft", "energy_above_hull_meV_per_atom": 46, "magnetic_order": "antiferromagnetic"}, "notes_on_the_results": {"notes": ["The second strongest line, at 157 cm⁻¹, is 87% as strong as the strongest, so a small error could make them change places.", "The Born charges, as means over directions and each element's atoms, are 4.27 for La, 2.49 for Mg, 5.63 for Mo and −2.57 for O. A line's dipole needn't follow from the mean Born charges, since their principal values run from −4.29 to −1.51 for O."]}, "run_times": {"this_property": ["r²SCAN+U finite-difference Γ-point phonons with their ground state (38 atoms, 36 k-points, spin-polarised): 35 min on 16 vCPUs (AMD EPYC).", "r²SCAN+U single point with Berry-phase polarisation, 58 runs (38 atoms, 4×4×4 k-mesh, spin-polarised): 36 s to 4.8 min each on 16 vCPUs, summing to 1.7 h.", "HSE06 single point (38 atoms, 12 k-points, spin-polarised): 15 min on 16 vCPUs (AMD EPYC).", "HSE06 DFPT permittivity and Born charges with their ground state (38 atoms, 12 k-points, further k-points of its own for the field's response, spin-polarised): 31 min on 32 vCPUs (Intel Xeon).", "Together these used 57 vCPU-hours."]}}